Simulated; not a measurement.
{"formula": "La3YS4", "space_group": "Cmmm", "property": "Bader charges", "method": {"name": "r²SCAN, with Bader's analysis of the density", "program": "our DFT code", "known_error": "In our tests on over 100 crystals, our DFT code's and VASP's mean charges of an element differed by 0.01 e in the median, and by about 0.3 e at most, in perchlorates, where our DFT code's match a calculation with all the electrons."}, "notes": ["Sites are numbered by element in the order of the structure's list, and are given only where an element's atoms differ by 0.05 e or more.", "A Bader charge is not an oxidation state: in a salt it's usually smaller, and in an alloy it also counts how the atoms share the space.", "Our own script averages the atoms' charges, and gives any maximum of the density on a bond between two like atoms of a non-metal or metalloid to those atoms.", "Electrons between the atoms, as in an electride, count as an atom's unless the density has a maximum there."], "structure": {"cell": {"a": 8.224, "b": 11.607, "c": 4.093}, "sites": [["La", "2a", 0, 0, 0], ["La", "4f", 0.25, 0.25, 0.5], ["Y", "2b", 0.5, 0, 0], ["S", "4h", 0.2655, 0, 0.5], ["S", "4i", 0, 0.258, 0]], "relaxed_in": "r²SCAN", "starting_structure": "a calculated one from the Alexandria database"}, "values": {"mean_charges_e": {"La": 1.54, "Y": 1.81, "S": -1.61}, "charges_of_unlike_sites_e": {"La1": 1.48, "La2": 1.57}, "mean_basin_volumes_Å3": {"La": 22.6, "Y": 15.8, "S": 27.9}}, "ground_state": {"method": "r²SCAN", "program": "our DFT code", "energy_above_hull_meV_per_atom": 11, "magnetic_order": "none"}, "run_times": {"this_property": ["Our DFT code, r²SCAN single point with Bader charges (8 atoms, 432 k-points): 20 s on 4 vCPUs (AMD EPYC)."]}}